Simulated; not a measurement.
{"material": "amorphous SiO₂/largely crystalline HfO₂ with an oxide layer of 75% Ta and 25% Y", "family": "dipole layers between amorphous silica and largely crystalline hafnia", "design": {"dopant": "Ta", "codopant": "Y", "share": 25}, "added_cations_1e14_per_cm2": {"Ta": 5.44, "Y": 1.81}, "method": "Learned potentials made this structure. NEP89 quenched the two films, and PET-MAD relaxed them, and then, with every mass set to 25 u, melted the middle of the stack at 5000 K, held it at 3200 K for 4.5 ps, cooled it to 1400 K in 9 ps and then to 100 K, and relaxed it. r²SCAN at 500 eV (PAW, Γ point, dipole correction) then relaxed it for up to 12 steps, towards 0.12 eV/Å. Atoms tagged 0 stayed where the potentials put them, and those tagged 2 moved as one body. The undoped stacks' and crystalline oxides' values were calculated beforehand in the DFT code, with the same PAW files. A threshold shift is the vacuum step of a blank, which is the same stack with a layer of HfO₂, less this stack's.", "check_against_measurements": "This method missed its check: for six elements, differences between mean shifts were 0.32 V off, where 0.25 was allowed and predicting no change gives 0.44. That supports a large change's direction, and not its size. The other quantities are unchecked. Measured with Y alone, in other stacks: −0.14 V for 0.1 nm of its oxide, and −0.22 V for 0.7 nm (Zheng et al., IEEE Transactions on Electron Devices, 2022).", "limits": "There is no silicon channel, gate metal or fixed charge, and the layer was put at the interface by hand. The potentials have no explicit long-range electrostatics. PET-MAD's energies favour large dipoles more than r²SCAN's do, so it probably exaggerates differences between layers. The slab's free faces can set its gap. The melt's height is fixed by an assumed volume for each oxide, which the added thickness mostly repeats.", "note": "This is one small glass. Its step scatters from glass to glass by 0.6 to 1.2 V, depending on the layer, so only the mean of many is a prediction. A state's shares are as the DFT code divides it among the atoms, and another division would give other shares.", "zero_of_the_shifts": "The blank only adds HfO₂ to HfO₂, which should shift nothing, yet its vacuum step lies 0.26 ± 0.05 V from that of the stack with no layer, for an unknown cause. So the zero of these shifts is unsure by about that much, and those from the blank were mostly more negative than the measured ones. This layer's mean shift is negative from the blank and positive from the stack with no layer, so the calculation doesn't show which way it moves a threshold.", "threshold_shift_of_all_cells_V": {"mean": -0.207, "standard_error": 0.069, "cells": 126, "mean_from_the_stack_with_no_layer": 0.056}, "r2SCAN": {"vacuum_step_hafnia_less_silica_eV": 1.348, "slab_gap_eV": 2.761, "highest_filled_state_shares": {"Si": 0.0, "O": 0.95, "Hf": 0.05, "Ta": 0.0, "Y": 0.0}, "lowest_empty_state_shares": {"Si": 0.31, "O": 0.68, "Hf": 0.0, "Ta": 0.0, "Y": 0.0}, "threshold_shift_V": -2.767, "largest_force_left_eV_per_angstrom": 0.711, "dopants": {"Ta": {"effective_coordination_number": 4.56, "oxygen_bond_angstrom": 1.923, "share_of_its_oxygens_on_Si": 0.33, "share_of_its_oxygens_on_Hf": 0.48}, "Y": {"effective_coordination_number": 5.56, "oxygen_bond_angstrom": 2.289, "share_of_its_oxygens_on_Si": 0.45, "share_of_its_oxygens_on_Hf": 0.36}}, "Si_O_Si_bridges": 41, "oxygens_on_one_Si": 14, "O_O_bonds": 0}, "structure_from_the_learned_potentials": {"cell_angstrom": [10.5, 10.5, 30.0], "elements": "Si O O Si Si Si Si O O Si Si O Si O O O O O O Si O O Si O O O O Si O Si O Si O O O O O O Si O O O Si O Si O Si Si O Si O Si Si O O Si O O O O O O O Si O Si O O O O O O O O O Hf Hf Hf O O O Hf O Hf O Hf O Hf Hf Hf O O O Hf O O Hf Hf O O Hf Hf O O O Hf O O Hf O O Hf O O O O O Hf Hf O O Hf O O Hf O O Hf Hf O O O O O O O O O O O Hf O O O Ta O O O O Ta O Y O Ta O Ta O O O Y O Ta Ta O O O O O O O", "tags": "00011000001101010111011001100101111101110100111110001101111001001010101012121222221222212211211211212121112211121121212211221222211121121121112211111111111111111111111111", "positions_angstrom": [[0.76, 0.581, 6.036], [4.452, 4.374, 8.202], [8.65, 3.185, 6.925], [2.456, 3.379, 14.221], [9.948, 3.286, 10.269], [4.683, 7.5, 6.735], [5.706, 1.906, 6.128], [0.191, 9.733, 6.743], [2.17, 0.05, 5.383], [8.631, 1.666, 6.336], [6.582, 7.155, 10.919], [4.98, 7.172, 10.436], [9.533, 9.768, 7.885], [5.959, 2.275, 17.019], [4.379, 6.017, 6.123], [5.912, 7.021, 16.789], [1.183, 1.844, 6.961], [1.851, 0.582, 10.603], [8.649, 2.776, 11.16], [8.272, 1.317, 14.379], [5.341, 3.475, 5.864], [5.224, 9.758, 9.477], [8.278, 1.23, 11.53], [3.704, 10.429, 7.638], [3.813, 7.754, 8.091], [4.461, 10.452, 11.744], [0.651, 3.801, 11.227], [9.352, 4.511, 7.529], [2.787, 3.875, 6.225], [7.56, 7.703, 16.913], [4.206, 8.718, 5.745], [7.13, 3.066, 16.253], [10.37, 9.805, 9.263], [7.652, 0.834, 12.954], [9.889, 1.431, 14.106], [6.966, 0.747, 10.621], [7.197, 1.58, 5.586], [6.682, 8.752, 11.437], [3.57, 3.421, 9.295], [7.049, 6.21, 12.073], [8.646, 0.603, 7.578], [2.306, 2.357, 12.867], [1.56, 3.396, 7.173], [2.054, 3.38, 8.718], [4.148, 8.213, 9.581], [1.18, 3.169, 15.178], [2.133, 3.721, 11.887], [2.853, 10.087, 11.442], [2.926, 8.8, 10.414], [7.62, 7.162, 7.884], [9.89, 1.242, 5.343], [4.726, 0.668, 8.669], [5.913, 10.093, 11.065], [2.04, 9.819, 12.77], [8.622, 8.436, 7.881], [0.28, 0.534, 10.207], [7.288, 6.928, 9.456], [4.084, 1.852, 9.581], [3.714, 3.189, 15.18], [9.582, 4.357, 9.125], [0.354, 4.46, 6.894], [3.933, 8.866, 18.354], [4.675, 0.869, 5.409], [4.265, 4.461, 6.578], [10.422, 1.934, 9.498], [3.661, 10.243, 6.013], [3.328, 3.985, 10.798], [8.454, 5.859, 7.3], [2.333, 4.682, 13.194], [5.608, 1.663, 7.745], [10.469, 9.01, 14.474], [6.298, 7.531, 6.997], [2.235, 4.894, 20.546], [6.529, 1.646, 24.655], [7.888, 0.733, 18.654], [5.091, 1.645, 23.129], [6.223, 1.865, 19.305], [10.346, 5.14, 23.125], [6.203, 10.394, 22.842], [8.974, 5.139, 24.593], [3.677, 6.9, 22.65], [10.341, 1.644, 23.126], [2.152, 3.094, 18.042], [5.089, 8.646, 23.135], [3.675, 10.398, 22.647], [7.676, 10.393, 24.227], [8.936, 3.385, 22.642], [3.54, 6.788, 20.538], [7.679, 6.892, 24.227], [7.68, 3.39, 24.225], [0.189, 5.236, 17.127], [10.201, 3.396, 19.132], [3.718, 8.65, 24.607], [0.756, 5.228, 19.235], [10.09, 5.193, 20.968], [8.929, 6.895, 22.643], [3.577, 10.35, 20.438], [8.702, 10.488, 20.578], [1.277, 8.645, 24.654], [2.35, 8.668, 20.792], [2.426, 6.895, 24.232], [8.616, 3.631, 20.5], [6.212, 3.393, 22.834], [2.346, 1.72, 20.481], [10.422, 1.065, 17.163], [3.534, 3.387, 20.625], [0.963, 3.392, 22.834], [6.535, 5.141, 24.655], [0.757, 1.561, 19.14], [4.828, 8.604, 20.971], [5.086, 6.68, 19.251], [2.428, 3.392, 24.228], [3.689, 1.052, 17.102], [2.082, 10.411, 18.875], [0.956, 6.894, 22.841], [6.966, 9.18, 17.386], [0.954, 10.396, 22.841], [8.661, 6.991, 20.48], [2.424, 10.396, 24.231], [8.97, 8.644, 24.598], [7.546, 8.751, 20.291], [5.867, 8.574, 19.022], [3.719, 1.645, 24.603], [3.684, 3.391, 22.646], [6.12, 5.3, 18.207], [6.204, 6.895, 22.844], [1.283, 5.142, 24.654], [10.34, 8.645, 23.127], [5.095, 5.142, 23.13], [7.643, 6.792, 18.367], [9.222, 8.534, 17.105], [10.062, 8.657, 21.042], [8.926, 10.395, 22.64], [4.689, 5.079, 21.106], [4.87, 1.74, 21.012], [6.53, 8.644, 24.657], [7.578, 5.357, 20.659], [7.574, 1.807, 20.828], [1.277, 1.648, 24.656], [10.162, 1.492, 20.918], [0.977, 8.55, 19.354], [9.419, 4.868, 14.721], [3.723, 5.143, 24.599], [8.969, 1.639, 24.6], [10.147, 3.864, 16.018], [4.688, 3.314, 18.91], [8.15, 7.142, 15.487], [2.246, 6.388, 15.532], [10.151, 6.943, 19.12], [0.796, 0.033, 14.072], [10.064, 10.16, 19.09], [7.153, 5.701, 14.262], [6.841, 4.646, 16.263], [8.937, 10.418, 17.304], [7.357, 2.66, 14.651], [3.79, 2.915, 17.14], [3.829, 8.566, 15.77], [7.266, 3.654, 18.904], [2.13, 6.804, 19.029], [0.176, 7.258, 15.901], [4.297, 5.004, 17.075], [4.066, 6.59, 15.828], [2.946, 9.701, 16.983], [1.348, 8.658, 17.186], [8.096, 0.313, 15.603], [8.686, 2.877, 16.726], [9.712, 0.409, 11.45], [4.974, 6.092, 14.335], [5.351, 0.045, 19.326], [1.956, 0.234, 15.41]]}, "structure_after_r2SCAN": {"cell_angstrom": [10.5, 10.5, 30.0], "elements": "Si O O Si Si Si Si O O Si Si O Si O O O O O O Si O O Si O O O O Si O Si O Si O O O O O O Si O O O Si O Si O Si Si O Si O Si Si O O Si O O O O O O O Si O Si O O O O O O O O O Hf Hf Hf O O O Hf O Hf O Hf O Hf Hf Hf O O O Hf O O Hf Hf O O Hf Hf O O O Hf O O Hf O O Hf O O O O O Hf Hf O O Hf O O Hf O O Hf Hf O O O O O O O O O O O Hf O O O Ta O O O O Ta O Y O Ta O Ta O O O Y O Ta Ta O O O O O O O", "tags": "00011000001101010111011001100101111101110100111110001101111001001010101012121222221222212211211211212121112211121121212211221222211121121121112211111111111111111111111111", "positions_angstrom": [[0.76, 0.581, 6.036], [4.452, 4.374, 8.202], [8.65, 3.185, 6.925], [2.331, 3.929, 14.331], [9.966, 3.32, 10.28], [4.683, 7.5, 6.735], [5.706, 1.906, 6.128], [0.191, 9.733, 6.743], [2.17, 0.05, 5.383], [8.631, 1.666, 6.336], [6.626, 7.217, 10.964], [5.019, 7.217, 10.447], [9.533, 9.768, 7.885], [5.964, 2.946, 17.06], [4.379, 6.017, 6.123], [6.221, 7.6, 16.444], [1.183, 1.844, 6.961], [1.808, 0.583, 10.636], [8.642, 2.868, 11.121], [8.396, 1.856, 14.331], [5.341, 3.475, 5.864], [5.25, 9.779, 9.448], [8.256, 1.357, 11.572], [3.704, 10.429, 7.638], [3.813, 7.754, 8.091], [4.483, 10.532, 11.692], [0.657, 3.88, 11.209], [9.352, 4.511, 7.529], [2.787, 3.875, 6.225], [7.704, 8.575, 16.937], [4.206, 8.718, 5.745], [7.171, 3.613, 16.21], [10.351, 9.834, 9.266], [7.652, 1.182, 13.034], [9.972, 1.937, 13.893], [6.959, 0.832, 10.665], [7.197, 1.58, 5.586], [6.721, 8.84, 11.396], [3.56, 3.432, 9.322], [7.118, 6.394, 12.186], [8.646, 0.603, 7.578], [2.204, 2.686, 13.1], [1.56, 3.396, 7.173], [2.054, 3.38, 8.718], [4.152, 8.228, 9.6], [1.094, 3.862, 15.318], [2.105, 3.896, 11.938], [2.869, 10.138, 11.485], [2.951, 8.844, 10.444], [7.62, 7.162, 7.884], [9.89, 1.242, 5.343], [4.726, 0.668, 8.669], [5.923, 10.158, 11.048], [2.172, 10.042, 12.883], [8.622, 8.436, 7.881], [0.238, 0.557, 10.237], [7.292, 6.948, 9.462], [4.071, 1.858, 9.563], [3.672, 3.93, 15.197], [9.582, 4.357, 9.125], [0.354, 4.46, 6.894], [4.017, 9.729, 18.473], [4.675, 0.869, 5.409], [4.265, 4.461, 6.578], [10.438, 1.963, 9.513], [3.661, 10.243, 6.013], [3.313, 3.986, 10.823], [8.454, 5.859, 7.3], [2.268, 5.04, 13.081], [5.608, 1.663, 7.745], [10.61, 9.672, 14.617], [6.298, 7.531, 6.997], [2.395, 5.758, 20.542], [6.679, 2.606, 24.719], [7.899, 1.43, 18.743], [5.241, 2.605, 23.193], [6.343, 2.763, 19.358], [10.496, 6.1, 23.189], [6.353, 11.354, 22.906], [9.124, 6.099, 24.657], [3.827, 7.86, 22.714], [10.491, 2.604, 23.19], [2.25, 3.895, 18.042], [5.238, 9.606, 23.199], [3.825, 11.358, 22.711], [7.826, 11.353, 24.291], [9.085, 4.345, 22.706], [3.744, 7.761, 20.574], [7.829, 7.853, 24.292], [7.829, 4.35, 24.289], [0.529, 6.019, 17.273], [10.239, 4.308, 18.965], [3.868, 9.61, 24.671], [0.902, 6.19, 19.303], [10.242, 6.07, 20.999], [9.079, 7.855, 22.707], [3.684, 11.293, 20.533], [8.868, 11.414, 20.641], [1.427, 9.605, 24.718], [2.489, 9.624, 20.895], [2.576, 7.855, 24.296], [8.732, 4.567, 20.56], [6.362, 4.353, 22.898], [2.549, 2.672, 20.563], [10.663, 2.166, 17.237], [3.758, 4.361, 20.686], [1.112, 4.352, 22.898], [6.684, 6.101, 24.719], [0.974, 2.493, 19.26], [4.974, 9.516, 21.036], [5.231, 7.621, 19.158], [2.578, 4.353, 24.292], [3.718, 1.854, 17.102], [2.211, 11.328, 18.966], [1.105, 7.855, 22.905], [6.83, 9.921, 17.32], [1.103, 11.356, 22.905], [8.795, 7.907, 20.553], [2.574, 11.356, 24.295], [9.12, 9.605, 24.662], [7.701, 9.663, 20.363], [6.013, 9.557, 19.112], [3.869, 2.605, 24.668], [3.834, 4.351, 22.71], [6.202, 6.166, 18.105], [6.354, 7.856, 22.908], [1.432, 6.102, 24.718], [10.49, 9.606, 23.191], [5.245, 6.102, 23.195], [7.733, 7.642, 18.362], [9.252, 9.577, 17.283], [10.2, 9.618, 21.087], [9.075, 11.356, 22.704], [4.859, 6.062, 21.138], [5.076, 2.723, 21.072], [6.68, 9.604, 24.722], [7.751, 6.281, 20.806], [7.752, 2.723, 20.829], [1.427, 2.608, 24.72], [10.31, 2.503, 20.975], [1.099, 9.501, 19.47], [9.335, 5.232, 15.454], [3.873, 6.104, 24.664], [9.119, 2.6, 24.664], [10.292, 4.32, 16.671], [4.795, 4.213, 18.886], [8.507, 7.938, 15.626], [2.294, 7.253, 15.44], [10.257, 7.883, 19.143], [0.965, 0.611, 14.031], [10.236, 11.185, 19.137], [7.168, 6.548, 14.58], [6.814, 5.176, 16.249], [9.109, 11.477, 17.366], [7.449, 3.158, 14.639], [3.887, 3.707, 17.139], [3.978, 9.367, 15.862], [7.327, 4.604, 18.984], [2.24, 7.76, 19.174], [0.245, 8.004, 16.181], [4.336, 5.872, 17.016], [4.1, 7.399, 15.733], [3.063, 10.504, 17.067], [1.444, 9.522, 17.313], [8.33, 0.913, 15.609], [8.569, 3.233, 16.94], [9.636, 0.464, 11.444], [4.965, 6.907, 14.218], [5.391, 0.99, 19.381], [2.033, 0.934, 15.418]]}, "run_times": ["melt and quench of 2 cells with the learned potential PET-MAD, 64 runs (170 atoms): 2,291 to 6,774 s each on 4 vCPUs (AMD EPYC, Intel Xeon).", "r²SCAN relaxation, 128 runs (170 atoms): 118 to 1,296 s each on 16 vCPUs (AMD EPYC, Intel Xeon).", "HSE06 single point, 4 runs (170 atoms): 442 to 1,157 s each on 16 vCPUs (AMD EPYC)."]}